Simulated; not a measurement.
{"formula": "Zn3Te2Se", "space_group": "Cc", "property": "point defect", "of": {"defect": "F on Te's site", "site": ["Te", "4a", 0.3847, 0.0846, 0.1374]}, "method": {"name": "r²SCAN+rVV10 supercell at one k-point, searched from several starting structures in PBEsol, corrected for its size, and set against HSE06's band edges", "program": "VASP 6.6.1, with our DFT code for the band edges and the permittivity, and pydefect 0.10.1 for the correction", "known_error": "Twenty donors' levels were 0.15 eV from measured ones on average, but the seven deeper than 0.1 eV were 0.4 off and the worst 1.4; formation energies were 0.5 eV off for Schottky and Frenkel pairs, nearly all in halides, and a like calculation of neutral oxygen vacancies was 0.8 eV off."}, "notes": ["Charges from +1 to −3 were calculated, in a supercell of 48 atoms whose images lie 11.1 Å apart. There, at one mean-value k-point, away from Γ, VASP relaxed 18 defect structures with PBEsol, and then, with r²SCAN+rVV10, the best at each charge that the defect held. A relaxation stops, often at its first step in the second functional, once it is predicted to gain under 4 meV more in the first or 8 meV in the second, and that gain is counted. One that runs out of steps may have up to 50 meV left. The size correction (after Kumagai and Oba) uses a static permittivity of 10.1 to 10.2 by axis. Of two sites it is on the one that is lowest at a charge of +1, by 0.35 eV in PBEsol. Its other charges were started only there, and on another site its levels may differ.", "F₂ is taken as no richer than at 1000 K and 1 bar, and all else is at 0 K.", "The remaining notes are on the crystal's structure and ground state.", "The gap in r²SCAN+rVV10 is typically 20 to 30% too narrow, by our tests.", "With spin–orbit coupling a gap in r²SCAN+rVV10 is usually too narrow, so it needn't be nearer the real one than the gap without."], "caution": "Some of these results are doubtful; see the notes after them.", "values": {"host_band_gap_eV": 2.23, "stable_charges": [1, -1], "transition_levels": [{"charges": "+1/-1", "above_valence_band_eV": 1.35, "below_conduction_band_eV": 0.88}], "formation_energy_with_fermi_level_at_valence_band_top_eV": {"+1": 0.54, "0": 2.47, "-1": 3.25, "-2": 5.75, "-3": 8.16}, "formation_energy_with_fermi_level_in_mid_gap_eV": 1.66, "growth_for_these_energies": {"favours_the_defect": "most", "chemical_potentials_from_elements_at_0_K_eV": {"F": -3.93, "Te": -1.07}, "in_equilibrium_with": ["the phases into which the crystal would decompose, in its place", "elemental Zn", "solid ZnTe from the Materials Project", "solid ZnF₂ from the Materials Project"]}}, "structure": {"cell": {"a": 7.269, "b": 12.589, "c": 7.265, "beta": 109.43}, "sites": [["Zn", "4a", 0, 0.0751, 0], ["Zn", "4a", 0.0044, 0.2396, 0.5187], ["Zn", "4a", 0.0268, 0.4165, 0.0199], ["Te", "4a", 0.3847, 0.0846, 0.1374], ["Te", "4a", 0.3854, 0.253, 0.6371], ["Se", "4a", 0.3853, 0.42, 0.1382]], "relaxed_in": "r²SCAN+rVV10", "starting_structure": "a calculated one from the Alexandria database"}, "ground_state": {"method": "r²SCAN+rVV10", "program": "our DFT code", "energy_above_hull_meV_per_atom": 13, "magnetic_order": "none"}, "notes_on_the_results": {"notes": ["Aligned by the mean electrostatic potential, HSE06's valence-band top lies 0.27 eV below r²SCAN+rVV10's, and its conduction-band bottom 0.23 eV above r²SCAN+rVV10's, whose gap is 1.73 eV with the supercell's settings. These values leave out spin–orbit coupling, which narrows the ground state's gap by 0.21 eV. Unless it is said below, a deep level stays put while those edges move, so its depth changes by that edge's shift.", "The level (+1/−1) takes more than one electron at once (negative U), and there the charge 0 lies 0.57 eV higher.", "At a charge of +1, it has 2 Zn at 2.01 Å, where Te had 4 Zn at 2.63 Å (of which 2 Zn are now 3.53 to 3.86 Å away), and lies 0.8 Å off the site. At a charge of −1, it has 2 Zn at 2.00 Å, where Te had 4 Zn at 2.63 Å (of which 2 Zn are now 2.97 to 3.18 Å away), and lies 1.2 Å off the site, and one Zn atom has moved 1.2 Å off its site.", "At a charge of −3 it or the atoms near it can rearrange, but the best such structure that was found misses being stable by 0.46 eV where it comes nearest: it has 2 Zn at 1.91 to 2.00 Å, where Te had 4 Zn at 2.63 Å (of which 2 Zn are now 3.31 to 3.47 Å away), and lies 1.5 Å off the site, and one Zn atom has moved 2.0 Å towards the defect's site.", "These energies put the crystal 13 meV per atom above its competing phases of other formulas, which is within the functional's error, so it is taken as level with them, which narrows the chemical potentials' range or fixes them.", "The size correction reaches 2.1 eV, so the energy at a charge of −3 is less sure. Only the nearest neighbours are listed, so longer bonds may be left out."]}, "run_times": {"this_property": ["Our DFT code, r²SCAN single point, 2 runs (12 atoms): 22 s (5×5×5 k-mesh) and 29 s (36 k-points) on 4 vCPUs.", "Our DFT code, r²SCAN single point with band energies, 2 runs (12 atoms, 36 k-points): 11 s (bands at 83 k-points) and 11 s (bands at 19 k-points) on 16 vCPUs (AMD EPYC).", "Our DFT code, r²SCAN single point with band energies (12 atoms, 4×4×4 k-mesh, bands at 4 k-points): 25 s on 4 vCPUs (AMD EPYC).", "Our DFT code, HSE06 single point with band energies (12 atoms, 36 k-points, bands at 2 k-points): 2.5 min on 16 vCPUs (AMD EPYC).", "Our DFT code, r²SCAN DFPT Γ-point phonons, permittivity and Born charges with their ground state (12 atoms, 60 k-points, 5×5×5 k-mesh for the density and further k-points of its own for the field's response): 3.7 min on 16 vCPUs (AMD EPYC).", "pydefect, finite-size charge corrections, 19 runs: 1 to 3 s each on 4 vCPUs (AMD EPYC), summing to 35 s.", "Its runs, timed or not, include those on the perfect crystal, and any on an element, but not those behind its hull of competing phases."]}}